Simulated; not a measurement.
{"series": "Guests at the coherent interface of Cu(111) with Ni(111)", "what_changes": "the guest", "about": "These values are gathered from the members' own records, and the series may have further members that aren't given here. A pair of members is compared in the methods that have both. The methods disagree on it if two put it in opposite orders, each by more than any stated margin, and it's otherwise too close to tell if one is within that margin. Signs are counted likewise. A percentage is null where the mean size is within the margin. Agreement between methods doesn't show that they're right.", "quantities": [{"quantity": "segregation energy, in eV: the guest's lowest form at the interface less its lowest in the bulk, so negative where it's bound", "methods_and_checks": ["In our tests on 6 cases at interfaces, twice the area moved the lowest segregation energy by 0.04 eV on average (8% of the mean size, and at most 0.11 eV), and the change in the work of separation by 0.07 eV on average (8% of the mean size, and at most 0.18 eV). Harder searches on other potentials found a form over 0.05 eV lower, in the bulk or at the interface, in none of 20 random cases, and on the faces in 4 of 20. None of those tests had a compound wire or SiO2. Too few measurements could be compared to pass or fail our segregation energies at interfaces. Against the only one, a loosely measured enthalpy at Al's interface with Al₂O₃, r²SCAN bound the guest too weakly, by 57% of the measured size."], "members": [{"member": "Al"}, {"member": "Mn"}, {"member": "Co"}]}, {"quantity": "change in the ideal work of separation, in eV for each guest, when the interface is parted into two free faces, with the guest on the face of the wire", "methods_and_checks": ["In our tests on 6 cases at interfaces, twice the area moved the lowest segregation energy by 0.04 eV on average (8% of the mean size, and at most 0.11 eV), and the change in the work of separation by 0.07 eV on average (8% of the mean size, and at most 0.18 eV). Harder searches on other potentials found a form over 0.05 eV lower, in the bulk or at the interface, in none of 20 random cases, and on the faces in 4 of 20. None of those tests had a compound wire or SiO2. This sort missed its lab check, of the sign of a guest's effect on adhesion. With the guest in the lowest form that counted on either face, r²SCAN (in some cases r²SCAN+rVV10) had the right sign in 12 of 13 cases where it lowers a measured adhesion, and in 6 of 11 where it raises one (3 of 11 before we found values on oxides' faces unsound, and stopped counting them). With the guest kept on the wire's face those were 9 of 13 and 9 of 11. Most of the measurements are loose, and a bare face can be far more reactive than a real one."], "members": [{"member": "Al"}, {"member": "Mn"}, {"member": "Co"}]}, {"quantity": "change in the ideal work of separation, in eV for each guest, when the interface is parted into two free faces, with the guest on the face of the other material", "methods_and_checks": ["In our tests on 6 cases at interfaces, twice the area moved the lowest segregation energy by 0.04 eV on average (8% of the mean size, and at most 0.11 eV), and the change in the work of separation by 0.07 eV on average (8% of the mean size, and at most 0.18 eV). Harder searches on other potentials found a form over 0.05 eV lower, in the bulk or at the interface, in none of 20 random cases, and on the faces in 4 of 20. None of those tests had a compound wire or SiO2. This sort missed its lab check, of the sign of a guest's effect on adhesion. With the guest in the lowest form that counted on either face, r²SCAN (in some cases r²SCAN+rVV10) had the right sign in 12 of 13 cases where it lowers a measured adhesion, and in 6 of 11 where it raises one (3 of 11 before we found values on oxides' faces unsound, and stopped counting them). With the guest kept on the wire's face those were 9 of 13 and 9 of 11. Most of the measurements are loose, and a bare face can be far more reactive than a real one."], "members": [{"member": "Al"}, {"member": "Mn"}, {"member": "Co"}]}]}